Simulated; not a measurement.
{"formula": "TaWIr6", "space_group": "P-6m2", "property": "surface energy and work function", "of": {"face": "(1 0 -1 1)", "terminations": ["TaIr, with 2 Ir at 1.07 Å beneath it as cut", "WIr, with 2 Ir at 1.09 Å beneath it as cut"]}, "method": {"name": "r²SCAN on a slab", "program": "dft", "known_error": "In our r²SCAN tests, work functions were 0.2 eV too low on average and up to 0.7 (37 faces of 16 crystals), and five elements' mean surface energies within 21% of measurement; compounds' are untested."}, "notes": ["The surface stress is rough: in our test on one face of a metal, it went from 0.8 to 1.9 N/m with the mesh and the thickness.", "The slab's two sides differ, so its energy and stress are their means, and any pair of numbers is in the order of the terminations.", "The slab is bare and stoichiometric. A learned potential (PET-OMat) chose its cut and starting positions, from which r²SCAN relaxed it, with its middle held. A reconstruction may have been missed, and no other thickness was tried.", "The values leave out spin–orbit coupling."], "values": {"mean_surface_energy_J_per_m2": 3.45, "work_function_eV": [4.46, 4.77], "mean_tensile_surface_stress_averaged_over_directions_N_per_m": 3.6, "outer_atoms_move_out_from_slab_middle_A": [{"Ta": -0.19, "Ir": -0.16}, {"W": -0.25, "Ir": -0.17}]}, "structure": {"cell": {"a": 5.528, "c": 4.419}, "sites": [["Ta", "1a", 0, 0, 0], ["W", "1d", "1/3", "2/3", 0.5], ["Ir", "3j", 0.4998, 0.5002, 0], ["Ir", "3k", 0.8302, 0.1698, 0.5]], "relaxed_in": "r²SCAN", "starting_structure": "a calculated one from the Open Quantum Materials Database", "slab": {"atoms": 32, "thickness_A": 13.0, "surface_cell": {"a": 5.53, "b": 7.08, "gamma": 67.0}}}, "ground_state": {"method": "r²SCAN", "program": "dft", "energy_above_hull_meV_per_atom": 0, "magnetic_order": "none"}, "notes_on_the_results": {"notes": ["The cut breaks 27.8 Ir–Ir (2.71 to 2.77 Å), 13.9 Ta–Ir (2.74 to 2.76 Å) and 13.9 W–Ir (2.72 to 2.76 Å) bonds per nm², for the two new faces together.", "Another cut of this face gives 3.48 J/m², as the mean of its two sides."]}, "run_times": {"this_property": ["The learned potential PET-OMat, first guess at the structure, which DFT may not use (8 atoms): 7 s on 4 vCPUs (AMD EPYC).", "The learned potential PET-OMat, screening and relaxations of candidate slabs, 3 runs (at most 112 atoms): from 36 s (1 face) to 2.9 min (12 faces) on 16 vCPUs (AMD EPYC), summing to 4.6 min.", "r²SCAN relaxation in a fixed cell, 4 runs (cell with vacuum, 5 steps): from 20 s (24 atoms, 63 k-points) to 88 s (32 atoms, 49 k-points) on 16 vCPUs, summing to 2.9 min.", "r²SCAN single point, 4 runs (cell with vacuum): from 12 s (24 atoms, 100 k-points) to 2.4 min (32 atoms, 100 k-points) on 16 vCPUs, summing to 5.5 min.", "r²SCAN single point, 3 runs (8 atoms): from 42 s (1,500 k-points) to 3.4 min (1,820 k-points) on 4 vCPUs (Intel Xeon), summing to 6.5 min.", "Together these used 3.9 vCPU-hours.", "These runs were for 4 cuts of its faces together."]}}